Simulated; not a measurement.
{"formula": "Mg3Mn5O4(BO3)4", "space_group": "P1", "property": "effective masses", "method": {"name": "r²SCAN+U without spin–orbit coupling or phonons, as the bare bands' conductivity masses, averaged over each edge's carriers at 300 K", "program": "The DFT code and BoltzTraP2 26.3.1"}, "notes": ["A carrier's mass is the harmonic mean over directions.", "The distance to the next band is the least at one k-point, among the states within 0.1 eV of the edge.", "A density-of-states mass is that of one band with both spins which would hold as many carriers.", "The moments are held in their order, which a real crystal may have lost at 300 K. Another order, even of nearly the same energy, can halve or double a heavy mass.", "Values are capped at 50 mₑ. A heavier mass is only rough, and the interpolation's noise can make it far too light.", "These masses can depend strongly on the U, and with the same U two codes differed by a quarter in one of our tests. Real carriers in such a crystal may hop as small polarons, which are left out.", "Coordinates of k are in the reciprocal axes of the conventional cell.", "The remaining notes are on the crystal's structure and ground state.", "In our tests on oxides, the gap in r²SCAN with a U missed measured ones by 0.5 eV on average, and was about as often too wide as too narrow.", "r²SCAN+U can choose the wrong magnetic order, or give one to a crystal that really has none."], "caution": "Some of these results are doubtful; see the notes after them.", "structure": {"cell": {"a": 3.191, "b": 9.284, "c": 9.379, "alpha": 90.12, "beta": 85.72, "gamma": 89.83}, "sites": [["Mg", "1a", 0, 0, 0], ["Mg", "1a", 0.003, 0.1344, 0.5006], ["Mg", "1a", 0.5131, 0.5002, 0.2928], ["Mn", "1a", 0.0148, 0.3774, 0.0182], ["Mn", "1a", 0.0182, 0.7555, 0.5119], ["Mn", "1a", 0.5027, 0.8811, 0.2784], ["Mn", "1a", 0.4998, 0.2534, 0.7788], ["Mn", "1a", 0.507, 0.6325, 0.793], ["B", "1a", 0.5308, 0.1844, 0.2352], ["B", "1a", 0.5324, 0.9506, 0.7329], ["B", "1a", 0.9848, 0.6856, 0.0639], ["B", "1a", 0.9871, 0.4473, 0.5554], ["O", "1a", 0.0171, 0.5563, 0.1376], ["O", "1a", 0.0217, 0.5776, 0.6289], ["O", "1a", 0.031, 0.2047, 0.9127], ["O", "1a", 0.0377, 0.9306, 0.4104], ["O", "1a", 0.4776, 0.4275, 0.8853], ["O", "1a", 0.4838, 0.7053, 0.3803], ["O", "1a", 0.4982, 0.0567, 0.1572], ["O", "1a", 0.4986, 0.0784, 0.6565], ["O", "1a", 0.5235, 0.9522, 0.8763], ["O", "1a", 0.5263, 0.1809, 0.378], ["O", "1a", 0.5624, 0.3149, 0.1614], ["O", "1a", 0.5699, 0.8218, 0.6563], ["O", "1a", 0.9577, 0.8165, 0.1366], ["O", "1a", 0.9561, 0.3194, 0.6327], ["O", "1a", 0.9903, 0.4484, 0.4124], ["O", "1a", 0.9847, 0.6861, 0.9209]], "relaxed_in": "r²SCAN+U (U = 1.7 eV on Mn)", "starting_structure": "a calculated one from the Materials Project"}, "values": {"electron_mass_mₑ": 11, "electron_masses_by_direction_mₑ": {"along b": 4.4, "at 2° from the normal to the bc plane": 25, "at 2° from c": "over 50"}, "electron_density_of_states_mass_mₑ": 5.7, "effective_density_of_conduction_states_at_300_K_per_cm3": 3.4e+20, "conduction_bottom_at": "zone-boundary point k = (0, 0.5, −0.5)", "distance_to_the_next_conduction_band_of_its_spin_eV": 0.1, "distance_to_the_conduction_bottom_of_the_other_spin_eV": 0.11, "hole_mass_mₑ": 5.9, "hole_masses_by_direction_mₑ": {"along a": 2.5, "along b": 11, "normal to the ab plane": "over 50"}, "hole_density_of_states_mass_mₑ": 4.0, "effective_density_of_valence_states_at_300_K_per_cm3": 2e+20, "valence_top_at": "zone-boundary point k = (0, 0.5, −0.5)", "distance_to_the_next_valence_band_of_its_spin_eV": 0.16, "distance_to_the_valence_top_of_the_other_spin_eV": 0.73}, "ground_state": {"method": "r²SCAN+U", "program": "dft", "energy_above_hull_meV_per_atom": 0, "magnetic_order": "ferrimagnetic", "kind_of_order_is_decided_in_this_method": false}, "notes_on_the_results": {"notes": ["Electrons, whose edge lies at the zone-boundary point k = (0, 0.5, −0.5): 4.40 mₑ along b, 24.7 at 2° from the normal to the bc plane and 68 at 2° from c, with a harmonic mean of 10.6. Their density-of-states mass, that of one band with both spins which would hold as many carriers as all their valleys do, is 5.74 mₑ. At the edge's own wavevector, the next band of its spin lies 0.19 eV higher. Among the states within 0.1 eV of the edge, that vertical distance falls to about 0.10 eV. The other spin's edge lies about 0.11 eV higher.", "Holes, whose edge lies at the zone-boundary point k = (0, 0.5, −0.5): 2.45 mₑ along a, 10.8 along b and 280 normal to the ab plane, with a harmonic mean of 5.95. Their density-of-states mass, that of one band with both spins which would hold as many carriers as all their valleys do, is 3.95 mₑ. At the edge's own wavevector, the next band of its spin lies 0.21 eV lower. Among the states within 0.1 eV of the edge, that vertical distance falls to about 0.16 eV. The other spin's edge lies about 0.73 eV lower.", "The gap of these bands, 1.11 eV, is well under HSE06's, 2.18, but HSE06 can overstate the gaps of such compounds, so either may be the nearer.", "The remaining notes are on the crystal's structure and ground state.", "The magnetic order is undecided, since the lowest states are too close to rank with confidence."], "on_the_method": {"known_error": "We have no test on magnets or on bands as narrow as its electrons' and holes', whose masses depend strongly on the functional and the U, and whose real carriers often hop as small polarons."}}, "run_times": {"this_property": ["r²SCAN+U single point with band energies, 4 runs (28 atoms, 144 k-points, spin-polarised): from 1.7 min (bands at 106 k-points) to 2.8 min (bands at 295 k-points) on 16 vCPUs (AMD EPYC), summing to 8.9 min.", "BoltzTraP2, band interpolation and Boltzmann transport (28 atoms, 6 bands, 373 irreducible k-points): 4 s on 4 vCPUs (AMD EPYC).", "Together these used 2.4 vCPU-hours."]}}